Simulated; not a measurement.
{"formula": "Mg4Se3S", "space_group": "Pmn2_1", "property": "point defect", "of": {"defect": "S vacancy"}, "method": {"name": "HSE06 supercell at one k-point, with the atoms held where r²SCAN+rVV10 left them after a search in PBEsol, and corrected for its size", "program": "VASP 6.6.1, with our DFT code for the band gap and the permittivities, and pydefect 0.10.1 for the correction", "known_error": "Seven anion vacancies' levels were 0.5 eV from measured ones on average."}, "notes": ["Charges from +2 to −4 were calculated, in a supercell of 48 atoms whose images lie 9.8 Å apart. There, at one mean-value k-point, away from Γ, VASP relaxed 20 defect structures with PBEsol, and then, with r²SCAN+rVV10, the best at each charge that the defect held. A relaxation stops, often at its first step in the second functional, once it is predicted to gain under 4 meV more in the first or 8 meV in the second, and that gain is counted. One that runs out of steps may have up to 50 meV left. The size correction (after Kumagai and Oba) uses a static permittivity of 6.4 to 7.0 by axis.", "Only the nearest neighbours are listed, so longer bonds may be left out.", "The remaining notes are on the crystal's structure and ground state.", "The gap in r²SCAN+rVV10 is typically 20 to 30% too narrow, by our tests."], "caution": "Some of these results are doubtful; see the notes after them.", "structure": {"cell": {"a": 8.323, "b": 7.207, "c": 6.699}, "sites": [["Mg", "2a", 0, 0.1541, 0], ["Mg", "2a", 0, 0.8302, 0.4823], ["Mg", "4b", 0.2429, 0.6712, 0.0006], ["Se", "2a", 0, 0.163, 0.6161], ["Se", "4b", 0.2492, 0.3322, 0.1167], ["S", "2a", 0, 0.8316, 0.1162]], "relaxed_in": "r²SCAN+rVV10", "starting_structure": "a calculated one from the Alexandria database"}, "values": {"host_band_gap_eV": 3.86, "stable_charges": [2, 0], "further_charges_may_be_stable": true, "transition_levels": [{"charges": "+2/0", "above_valence_band_eV": 2.04, "below_conduction_band_eV": 1.82}]}, "ground_state": {"method": "r²SCAN+rVV10", "program": "our DFT code", "energy_above_hull_meV_per_atom": 29, "magnetic_order": "none"}, "notes_on_the_results": {"notes": ["VASP then ran HSE06 on four of the defect's structures and on the perfect cell, with the atoms held. Those are the states that were stable in r²SCAN or might become so, and the hybrid hasn't tested any other charge. The valence-band top is the perfect cell's highest level, moved by r²SCAN's step from its k-point to the true top, and the gap of 3.9 eV is HSE06's by our DFT code.", "As the Fermi level rises through the gap, the defect's charge goes from +2 to 0. (+2/0) lies 2.04 eV above the valence-band top and 1.82 eV below the conduction-band bottom. It takes more than one electron at once (negative U), and there the charge +1 lies 0.14 eV higher. No negative state was found to be stable in the gap (though the crossing (0/−1) lies only 0.14 eV inside the conduction band).", "Counting from the valence-band top, the study from r²SCAN+rVV10's energies, in the same gap, has (+2/0) at 1.97 eV.", "At a charge of +2, one Mg atom nearby moves 1.3 Å away from the site, and then has 3 Se at 2.50 Å and 1 S at 2.72 Å, while one other Mg atom moves 0.7 Å away from the site. At a charge of 0, its 4 nearest Mg (at first 2.45 Å away) move about 0.25 Å inwards.", "The study in r²SCAN has these doubts, which the hybrid hasn't tested. With the Fermi level at the valence-band top, Se on S's site and a distant vacancy of Se together cost 0.5 eV less, so there this vacancy may turn into such a pair.", "HSE06 often makes so wide a gap too narrow, by a few tenths of an eV or, in the widest, by over 2 eV, so levels may lie further from one edge or both than is given, and one just inside the true gap may be missed.", "The remaining notes are on the crystal's structure and ground state.", "Learned potentials relaxed some other structures of this formula and put them higher, and DFT didn't calculate them, so one may still be lower."]}, "run_times": {"this_property": ["Our DFT code, r²SCAN single point, 2 runs (16 atoms): 16 s (24 k-points) and 39 s (96 k-points) on 4 vCPUs (AMD EPYC).", "Our DFT code, r²SCAN single point with band energies (16 atoms, 24 k-points, bands at 72 k-points): 21 s on 16 vCPUs (AMD EPYC).", "Our DFT code, r²SCAN single point with band energies, 3 runs (16 atoms): from 16 s (24 k-points, bands at 5 k-points) to 25 s (54 k-points, bands at 4 k-points) on 4 vCPUs (AMD EPYC), summing to 60 s.", "Our DFT code, HSE06 single point (16 atoms, 3×3×3 k-mesh): 69 s on 16 vCPUs (AMD EPYC).", "Our DFT code, r²SCAN DFPT Γ-point phonons, permittivity and Born charges with their ground state (16 atoms, 24 k-points, further k-points of its own for the field's response): 83 s on 16 vCPUs (AMD EPYC).", "pydefect, finite-size charge corrections, 25 runs: 2 to 3 s each on 4 vCPUs, summing to 58 s.", "Its runs, timed or not, include those on the perfect crystal, and the semilocal search for the defect's structures."]}}